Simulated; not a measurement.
{"formula": "C8H18ClLiN2O4", "space_group": "Fdd2", "property": "phonon spectrum", "method": {"name": "harmonic phonons by finite displacements in r²SCAN+rVV10", "program": "The DFT code for the forces and phonopy 4.13 for the interpolation, with our own scripts for the force constants and sums", "known_error": "In our tests of r²SCAN on insulators without moments, the highest optical frequency at Γ, without any longitudinal shift, was typically 1.3% from the measured one (91 crystals) and the entropy at 298 K 1.2% (62), with nine in ten within about 6 and 4%, but one soft polar mode was 30% too low."}, "notes": ["The force constants are from frozen waves at 5 distinct wavevectors, on a superlattice that is at least 18 Å across.", "The LO–TO splitting is from Born charges and ε∞ found by perturbation theory with r²SCAN.", "The sums over the modes are given whether or not the crystal survives to each temperature, and leave out anharmonicity and thermal expansion.", "An instability between the calculated wavevectors could be missed, as could a weak one to a uniform strain.", "The Debye temperature is that of a Debye spectrum with the same mean frequency, and can lie far from the usual one, which rests on the sound waves.", "The dispersion's lines are in the reciprocal axes of the conventional cell, and run from Γ up to the wave that doubles the primitive cell. A point with * is interpolated, which is least sure for the lowest branches, and can make a real mode imaginary. At ζ = 0 the longitudinal modes have their shift for that direction. Only the lowest and the highest modes are listed, and … stands for the rest.", "Wavevectors q are in the reciprocal axes of the conventional cell.", "The remaining notes are on the crystal's structure and ground state.", "The gap in r²SCAN+rVV10 is typically 20 to 30% too narrow, by our tests."], "caution": "Some of these results are doubtful; see the notes after them.", "structure": {"cell": {"a": 14.112, "b": 14.493, "c": 12.154}, "sites": [["Li", "8a", 0, 0, 0.0014], ["C", "16b", 0.0198, 0.1938, 0.3844], ["C", "16b", 0.079, 0.2506, 0.0362], ["C", "16b", 0.0931, 0.2317, 0.562], ["C", "16b", 0.1022, 0.1651, 0.1028], ["O", "16b", 0.0542, 0.0936, 0.0908], ["O", "16b", 0.0763, 0.4225, 0.4144], ["N", "16b", 0.0158, 0.2542, 0.4832], ["H", "16b", 0.008, 0.1229, 0.4112], ["H", "16b", 0.0358, 0.2842, 0.8279], ["H", "16b", 0.0297, 0.3224, 0.4576], ["H", "16b", 0.0892, 0.2014, 0.3468], ["H", "16b", 0.0838, 0.1605, 0.5886], ["H", "16b", 0.0823, 0.3134, 0.0856], ["H", "16b", 0.0888, 0.2788, 0.6315], ["H", "16b", 0.0897, 0.4912, 0.7695], ["H", "16b", 0.117, 0.0055, 0.7214], ["Cl", "8a", 0, 0, 0.5668]], "relaxed_in": "r²SCAN+rVV10", "starting_structure": "a measured one from the Crystallography Open Database"}, "values": {"has_imaginary_modes": null, "highest_frequency_cm-1": 3163, "optical_frequencies_at_gamma_cm-1": [29, 52, 53, 59, 63, 70, 70, 75, 76, 82, 82, 84, 90, 97, 103, 106, 117, 120, 127, 129, 129, 133, 142, 143, 148, 158, 159, 160, 162, 163, 167, 170, 171, 187, 207, 208, 214, 220, 260, 270, 273, 279, 282, 298, 300, 307, 317, 362, 363, 371, 374, 379, 382, 385, 387, 424, 431, 438, 449, 453, 458, 468, 472, 492, 501, 514, 538, 540, 540, 598, 598, 598, 599, 715, 716, 723, 728, 878, 878, 879, 882, 943, 946, 950, 952, 976, 977, 980, 981, 1015, 1015, 1015, 1016, 1023, 1025, 1025, 1029, 1081, 1084, 1085, 1087, 1160, 1162, 1162, 1165, 1187, 1193, 1194, 1196, 1261, 1261, 1264, 1268, 1304, 1305, 1311, 1315, 1359, 1362, 1364, 1366, 1413, 1413, 1416, 1417, 1424, 1428, 1436, 1438, 1439, 1440, 1445, 1445, 1461, 1463, 1465, 1465, 1467, 1469, 1470, 1474, 1481, 1482, 1482, 1482, 1486, 1490, 1491, 1497, 1498, 1505, 1510, 1510, 1510, 1518, 1518, 1521, 1528, 1529, 1529, 1533, 1632, 1636, 1640, 1695, 2837, 2841, 2850, 2859, 2970, 2970, 2976, 2976, 3032, 3032, 3032, 3033, 3039, 3040, 3041, 3042, 3084, 3084, 3084, 3085, 3123, 3123, 3123, 3124, 3137, 3137, 3138, 3139, 3153, 3153, 3154, 3154, 3162, 3163, 3163, 3163], "frequencies_at_zone_boundary_cm-1": {"q = (1/2, 1/2, 1/2)": [31, 35, 40, 44, 53, 56, 58, 65, 67, 70, 73, 76, 80, 83, 88, 95, 96, 103, 108, 110, 116, 121, 124, 133, 136, 138, 146, 151, 158, 159, 162, 163, 165, 169, 171, 190, 191, 204, 208, 216, 221, 244, 272, 274, 275, 281, 300, 305, 307, 313, 362, 363, 364, 373, 382, 382, 384, 385, 427, 437, 443, 448, 454, 461, 463, 470, 498, 503, 525, 536, 538, 540, 598, 598, 598, 599, 716, 721, 723, 727, 878, 879, 880, 880, 945, 949, 950, 951, 976, 978, 978, 980, 1015, 1015, 1015, 1016, 1024, 1025, 1026, 1028, 1082, 1084, 1084, 1086, 1160, 1162, 1163, 1164, 1189, 1193, 1194, 1194, 1262, 1263, 1264, 1266, 1305, 1309, 1311, 1312, 1360, 1363, 1364, 1365, 1414, 1415, 1415, 1416, 1426, 1432, 1434, 1438, 1441, 1442, 1444, 1447, 1462, 1463, 1464, 1466, 1468, 1470, 1472, 1474, 1480, 1482, 1484, 1484, 1486, 1488, 1489, 1492, 1500, 1506, 1508, 1511, 1515, 1517, 1519, 1520, 1529, 1530, 1531, 1532, 1634, 1638, 1659, 1685, 2837, 2847, 2856, 2862, 2970, 2971, 2976, 2977, 3032, 3032, 3032, 3033, 3040, 3041, 3041, 3042, 3084, 3084, 3084, 3085, 3123, 3123, 3124, 3124, 3137, 3137, 3138, 3139, 3153, 3153, 3153, 3154, 3162, 3162, 3162, 3163], "q = (0, 1, 0)": [35, 35, 40, 40, 45, 45, 56, 56, 67, 67, 72, 72, 78, 78, 97, 97, 103, 103, 111, 111, 120, 120, 124, 124, 133, 133, 145, 145, 163, 163, 167, 167, 169, 169, 171, 171, 201, 201, 211, 211, 233, 233, 272, 272, 280, 280, 300, 300, 311, 311, 362, 362, 374, 374, 383, 383, 383, 383, 429, 429, 444, 444, 454, 454, 470, 470, 501, 501, 530, 530, 541, 541, 597, 597, 599, 599, 717, 717, 727, 727, 878, 878, 881, 881, 945, 945, 952, 952, 977, 977, 980, 980, 1015, 1015, 1015, 1015, 1024, 1024, 1028, 1028, 1083, 1083, 1086, 1086, 1161, 1161, 1163, 1163, 1191, 1191, 1194, 1194, 1260, 1260, 1267, 1267, 1306, 1306, 1311, 1311, 1359, 1359, 1366, 1366, 1413, 1413, 1416, 1416, 1426, 1426, 1437, 1437, 1442, 1442, 1449, 1449, 1461, 1461, 1469, 1469, 1470, 1470, 1472, 1472, 1481, 1481, 1484, 1484, 1486, 1486, 1490, 1490, 1500, 1500, 1511, 1511, 1513, 1513, 1521, 1521, 1529, 1529, 1532, 1532, 1634, 1634, 1675, 1675, 2836, 2836, 2871, 2871, 2970, 2970, 2976, 2976, 3032, 3032, 3033, 3033, 3040, 3040, 3041, 3041, 3084, 3084, 3085, 3085, 3123, 3123, 3124, 3124, 3137, 3137, 3138, 3138, 3153, 3153, 3154, 3154, 3162, 3162, 3163, 3163], "q = (0, 0, 1)": [37, 37, 45, 45, 53, 53, 60, 60, 65, 65, 72, 72, 88, 88, 96, 96, 104, 104, 107, 107, 115, 115, 130, 130, 136, 136, 142, 142, 159, 159, 165, 165, 167, 167, 185, 185, 194, 194, 212, 212, 232, 232, 272, 272, 279, 279, 304, 304, 308, 308, 361, 361, 365, 365, 383, 383, 385, 385, 432, 432, 448, 448, 460, 460, 464, 464, 502, 502, 531, 531, 538, 538, 598, 598, 599, 599, 720, 720, 724, 724, 879, 879, 879, 879, 948, 948, 950, 950, 977, 977, 979, 979, 1015, 1015, 1016, 1016, 1025, 1025, 1026, 1026, 1083, 1083, 1085, 1085, 1160, 1160, 1164, 1164, 1192, 1192, 1193, 1193, 1262, 1262, 1265, 1265, 1309, 1309, 1311, 1311, 1362, 1362, 1364, 1364, 1414, 1414, 1414, 1414, 1432, 1432, 1436, 1436, 1441, 1441, 1445, 1445, 1463, 1463, 1465, 1465, 1471, 1471, 1473, 1473, 1478, 1478, 1482, 1482, 1490, 1490, 1490, 1490, 1504, 1504, 1509, 1509, 1513, 1513, 1522, 1522, 1531, 1531, 1531, 1531, 1636, 1636, 1671, 1671, 2846, 2846, 2854, 2854, 2971, 2971, 2977, 2977, 3032, 3032, 3033, 3033, 3040, 3040, 3042, 3042, 3084, 3084, 3084, 3084, 3123, 3123, 3124, 3124, 3137, 3137, 3139, 3139, 3153, 3153, 3154, 3154, 3162, 3162, 3162, 3162], "q = (1, 0, 0)": [48, 48, 51, 51, 59, 59, 61, 61, 70, 70, 76, 76, 79, 79, 90, 90, 98, 98, 113, 113, 120, 120, 122, 122, 141, 141, 146, 146, 158, 158, 161, 161, 165, 165, 184, 184, 201, 201, 213, 213, 225, 225, 271, 271, 280, 280, 303, 303, 310, 310, 361, 361, 366, 366, 382, 382, 385, 385, 436, 436, 444, 444, 462, 462, 463, 463, 502, 502, 535, 535, 537, 537, 598, 598, 599, 599, 719, 719, 724, 724, 879, 879, 880, 880, 947, 947, 951, 951, 977, 977, 979, 979, 1015, 1015, 1017, 1017, 1025, 1025, 1026, 1026, 1082, 1082, 1086, 1086, 1160, 1160, 1164, 1164, 1190, 1190, 1195, 1195, 1262, 1262, 1266, 1266, 1309, 1309, 1311, 1311, 1362, 1362, 1365, 1365, 1414, 1414, 1415, 1415, 1432, 1432, 1433, 1433, 1443, 1443, 1443, 1443, 1461, 1461, 1464, 1464, 1467, 1467, 1476, 1476, 1483, 1483, 1484, 1484, 1484, 1484, 1491, 1491, 1504, 1504, 1509, 1509, 1515, 1515, 1521, 1521, 1529, 1529, 1531, 1531, 1636, 1636, 1674, 1674, 2846, 2846, 2852, 2852, 2971, 2971, 2976, 2976, 3032, 3032, 3032, 3032, 3040, 3040, 3041, 3041, 3084, 3084, 3084, 3084, 3123, 3123, 3124, 3124, 3137, 3137, 3138, 3138, 3153, 3153, 3154, 3154, 3162, 3162, 3163, 3163]}, "dispersion_cm-1": {"(ζ, 0, 0)": {"ζ = 0": [0, 0, 0, 29, 52, 55, 59, 69, 70, 70, 75, 80, 82, 82, 84, 91, 97, 103, "…", 3154, 3162, 3163, 3163, 3163], "ζ = 1/2*": [29, 33, 37, 44, 53, 60, 65, 67, 67, 70, 76, 77, 81, 82, 85, "…", 3154, 3162, 3162, 3163, 3163], "ζ = 1": [48, 48, 51, 51, 59, 59, 61, 61, 70, 70, 76, 76, 79, 79, 90, 90, 98, 98, 113, 113, 121, 121, 122, 122, 141, 141, 146, 146, 159, 159, "…", 3138, 3138, 3153, 3153, 3154, 3154, 3162, 3162, 3163, 3163]}, "(0, ζ, 0)": {"ζ = 0": [0, 0, 0, 29, 52, 53, 59, 63, 70, 72, 75, 76, 82, 84, 84, 90, 97, "…", 3154, 3154, 3162, 3163, 3163, 3163], "ζ = 1/2*": [20, 26, 33, 45, 48, 55, 55, 60, 68, 69, 74, 77, 79, 79, 91, "…", 3153, 3154, 3162, 3163, 3163, 3163], "ζ = 1": [35, 35, 40, 40, 45, 45, 56, 56, 67, 67, 72, 72, 78, 78, 97, 97, 103, 103, 111, 111, 120, 120, 124, 124, 133, 133, 145, 145, 163, 163, "…", 3138, 3138, 3153, 3153, 3154, 3154, 3162, 3162, 3163, 3163]}, "(0, 0, ζ)": {"ζ = 0": [0, 0, 0, 29, 52, 53, 59, 63, 70, 70, 75, 76, 82, 82, 87, 90, 97, 103, "…", 3154, 3162, 3163, 3163, 3163], "ζ = 1/2*": [23, 34, 36, 42, 49, 57, 62, 65, 66, 68, 68, 72, 78, 84, 88, "…", 3153, 3154, 3162, 3163, 3163, 3163], "ζ = 1": [37, 37, 45, 45, 53, 53, 60, 60, 65, 65, 72, 72, 88, 88, 95, 95, 104, 104, 107, 107, 115, 115, 130, 130, 136, 136, 142, 142, 159, 159, "…", 3137, 3137, 3139, 3139, 3153, 3153, 3154, 3154, 3162, 3162, 3162, 3162]}}, "density_of_states": {"bin_width_cm-1": 200, "percent_of_modes": [18, 10, 9, 2, 6, 10, 6, 20, 2, 0, 0, 0, 0, 0, 4, 14]}, "mean_frequency_cm-1": 1212, "mean_frequency_by_element_cm-1": {"Li": 444, "C": 826, "O": 478, "N": 841, "H": 1692, "Cl": 95}, "debye_temperature_of_the_mean_frequency_K": 2325, "widest_gap_cm-1": 1141, "branch_groups": [{"branches": 42, "range_cm-1": [0, 260], "kinetic_energy_percent": {"C": 35, "O": 30, "Cl": 14, "H": 13}}, {"branches": 4, "range_cm-1": [270, 283], "kinetic_energy_percent": {"H": 96}}, {"branches": 4, "range_cm-1": [297, 317], "kinetic_energy_percent": {"H": 86}}, {"branches": 8, "range_cm-1": [361, 387], "kinetic_energy_percent": {"C": 40, "H": 33, "O": 18}}, {"branches": 8, "range_cm-1": [424, 472], "kinetic_energy_percent": {"Li": 40, "H": 20, "C": 17, "N": 16}}, {"branches": 2, "range_cm-1": [492, 504], "kinetic_energy_percent": {"Li": 58, "O": 17}}, {"branches": 4, "range_cm-1": [514, 550], "kinetic_energy_percent": {"O": 35, "Li": 19, "C": 18, "N": 15, "H": 13}}, {"branches": 4, "range_cm-1": [597, 599], "kinetic_energy_percent": {"C": 53, "H": 29, "O": 16}}, {"branches": 4, "range_cm-1": [715, 728], "kinetic_energy_percent": {"C": 45, "O": 42, "H": 11}}, {"branches": 4, "range_cm-1": [878, 882], "kinetic_energy_percent": {"C": 57, "H": 24, "N": 16}}, {"branches": 4, "range_cm-1": [943, 952], "kinetic_energy_percent": {"C": 44, "O": 35, "H": 14}}, {"branches": 4, "range_cm-1": [976, 981], "kinetic_energy_percent": {"C": 49, "H": 35, "N": 12}}, {"branches": 8, "range_cm-1": [1015, 1029], "kinetic_energy_percent": {"C": 39, "H": 39, "N": 16}}, {"branches": 4, "range_cm-1": [1081, 1087], "kinetic_energy_percent": {"H": 82, "C": 15}}, {"branches": 4, "range_cm-1": [1160, 1165], "kinetic_energy_percent": {"H": 64, "C": 22, "N": 13}}, {"branches": 4, "range_cm-1": [1187, 1196], "kinetic_energy_percent": {"H": 60, "C": 22, "N": 16}}, {"branches": 4, "range_cm-1": [1260, 1268], "kinetic_energy_percent": {"H": 55, "C": 24, "N": 21}}, {"branches": 4, "range_cm-1": [1304, 1315], "kinetic_energy_percent": {"H": 70, "C": 15, "N": 13}}, {"branches": 4, "range_cm-1": [1359, 1366], "kinetic_energy_percent": {"H": 69, "C": 20}}, {"branches": 4, "range_cm-1": [1413, 1417], "kinetic_energy_percent": {"H": 86, "C": 11}}, {"branches": 8, "range_cm-1": [1424, 1451], "kinetic_energy_percent": {"H": 61, "C": 26, "O": 12}}, {"branches": 28, "range_cm-1": [1461, 1533], "kinetic_energy_percent": {"H": 89}}, {"branches": 4, "range_cm-1": [1632, 1695], "kinetic_energy_percent": {"C": 67, "O": 27}}, {"branches": 4, "range_cm-1": [2836, 2883], "kinetic_energy_percent": {"H": 92}}, {"branches": 4, "range_cm-1": [2970, 2979], "kinetic_energy_percent": {"H": 93}}, {"branches": 4, "range_cm-1": [3032, 3033], "kinetic_energy_percent": {"H": 97}}, {"branches": 4, "range_cm-1": [3039, 3042], "kinetic_energy_percent": {"H": 97}}, {"branches": 4, "range_cm-1": [3084, 3085], "kinetic_energy_percent": {"H": 91}}, {"branches": 4, "range_cm-1": [3123, 3124], "kinetic_energy_percent": {"H": 90}}, {"branches": 4, "range_cm-1": [3137, 3139], "kinetic_energy_percent": {"H": 90}}, {"branches": 4, "range_cm-1": [3153, 3154], "kinetic_energy_percent": {"H": 90}}, {"branches": 4, "range_cm-1": [3162, 3163], "kinetic_energy_percent": {"H": 91}}], "zero_point_energy_meV_per_atom": 225.4, "vibrational_free_energy_meV_per_atom": {"50 K": 225, "100 K": 224, "200 K": 218, "298 K": 208, "600 K": 161, "1000 K": 64}, "vibrational_entropy_J_per_K_mol_atoms": {"50 K": 1.4, "100 K": 3.7, "200 K": 7.7, "298 K": 10.9, "600 K": 19.1, "1000 K": 27.6}, "isochoric_heat_capacity_J_per_K_mol_atoms": {"50 K": 2.3, "100 K": 4.4, "200 K": 7.1, "298 K": 9.1, "600 K": 14.6, "1000 K": 18.7}, "isochoric_specific_heat_at_298_K_J_per_g_K": 1.25, "mean_on_site_force_constant_N_per_m": {"Li": 87, "C": 858, "O": 428, "N": 854, "H": 230, "Cl": 23}, "rms_displacement_along_one_axis_at_298_K_Å": null, "rms_displacement_along_one_axis_at_0_K_Å": null, "rms_displacement_by_axis_at_298_K_Å": null}, "ground_state": {"method": "r²SCAN+rVV10", "program": "dft", "energy_above_hull_meV_per_atom": 123, "magnetic_order": "none"}, "notes_on_the_results": {"notes": ["The optical frequencies at Γ are without the shift of the longitudinal modes, which takes none above the highest.", "The zone's boundary is listed only where a wave doubles the cell. The softest mode there has 37% of its kinetic energy on C and 36% on O. O moves furthest.", "A mode at Γ or on the zone's boundary is too soft, beside the calculation's noise, to be sure of its frequency or that it's real, so the displacements are unsettled and may be far off, and the sums at 50 to 200 K are less sure than the rest."]}, "run_times": {"this_property": ["r²SCAN+rVV10 single point, 464 runs: from 20 s (68 atoms, 32 k-points) to 1.9 min (136 atoms, 16 k-points) on 16 vCPUs (Intel Xeon), summing to 5.9 h.", "r²SCAN DFPT permittivity and Born charges with their ground state (68 atoms, 16 k-points, further k-points of its own for the field's response): 26 s on 16 vCPUs (Intel Xeon).", "phonopy, phonon spectrum and thermal properties from given force constants (68 atoms): 22 s on 4 vCPUs (AMD EPYC).", "phonopy, phonon density of states from given force constants (68 atoms): 8 s on 4 vCPUs (AMD EPYC).", "phonopy, phonon dispersion from given force constants (68 atoms): 2 s on 4 vCPUs (AMD EPYC).", "Together these used 94 vCPU-hours."]}}